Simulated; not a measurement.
{"formula": "RbHgTaBr6", "space_group": "P-31c", "property": "orbital make-up of the electronic states", "method": {"name": "r²SCAN+rVV10, with Löwdin's projections of the states", "program": "our DFT code", "known_error": "In our tests on 61 crystals, our DFT code and VASP agreed within 0.05 eV on a centre and 1 point on a share nine times in ten, but another choice of orbitals often changes a share by 10 to 60% of itself, and typically moves a centre by 0.1 eV, or by 0.3 for an early metal's d and 0.7 for a metal's p."}, "notes": ["Our DFT code projects the states on free atoms' orbitals, made orthogonal by Löwdin's method, and our own script averages over energy, so counts and shares are approximate.", "A shell's centre is the mean energy of the middle 80% of its filled states, over all its element's atoms, and its marks are the means around their 10% and 90% points. Its count includes its share of the bonds, so a formally empty shell has one too.", "Energies are from the valence-band top, and states are counted down to −17 eV. A shell may have gaps between its marks, so its centre is a mean and needn't be a level. Weight in a distant band can pull a mark far out, and the centre too.", "The shares of the highest filled and the lowest empty state are means over any states that are degenerate with them. Those within 0.3 eV can differ, since a flatter band nearby can outweigh that state."], "caution": "Some of these results are doubtful; see the notes after them.", "values": {"filled_shells": {"Rb 4p": {"electrons_per_atom": 6.0, "centre_eV": -10.9, "lower_mark_eV": -10.9, "upper_mark_eV": -10.9}, "Hg 5d": {"electrons_per_atom": 10.0, "centre_eV": -4.59, "lower_mark_eV": -4.8, "upper_mark_eV": -4.3}, "Ta 5d": {"electrons_per_atom": 3.4, "centre_eV": null, "lower_mark_eV": null, "upper_mark_eV": -3.0}, "Br 4p": {"electrons_per_atom": 5.3, "centre_eV": -2.96, "lower_mark_eV": -4.7, "upper_mark_eV": -1.6}}, "shares_within_0.3_eV_of_the_valence_band_top_percent": {"Br 4p": 30, "Ta 5d": 3, "the rest": 67}, "shares_within_0.3_eV_of_the_conduction_band_bottom_percent": {"Ta 5d": 69, "Br 4p": 26, "the rest": 5}, "shares_of_the_highest_filled_state_percent": {"Br 4p": 34, "the rest": 66}, "shares_of_the_lowest_empty_state_percent": {"Ta 5d": 71, "Br 4p": 22, "the rest": 6}}, "structure": {"cell": {"a": 8.357, "c": 11.078}, "sites": [["Rb", "2c", "1/3", "2/3", 0.25], ["Hg", "2b", 0, 0, 0], ["Ta", "2d", "2/3", "1/3", 0.25], ["Br", "12i", 0.0873, 0.4198, 0.6186]], "relaxed_in": "r²SCAN+rVV10", "starting_structure": "a calculated one from the Alexandria database"}, "ground_state": {"method": "r²SCAN+rVV10", "program": "our DFT code", "energy_above_hull_meV_per_atom": 107, "magnetic_order": "none"}, "notes_on_the_results": {"notes": ["Part of Ta 5d lies far down, among the s bands, which pull its lower mark down to −10.8 eV, and can pull its centre too, which comes out at −4.43 eV, so neither is given as a value.", "The highest energy at which Rb 4p holds most of the states is −10.86 eV, and the next band begins 5.25 eV above that.", "The rest of the states lies in shells that aren't named, such as most elements' outer s, or in no orbital, as between the atoms. At the valence-band top it is so large that the named shells are a poor description. Most metals' empty p shells aren't projected on, so their neighbours' counts and shares take in part of that weight.", "These states are calculated without spin–orbit coupling, which would split Br 4p, Hg 5d, Rb 4p and Ta 5d.", "The remaining notes are on the crystal's structure and ground state.", "At its size, the gap in r²SCAN+rVV10 is typically 20 to 40% too narrow, by our tests, and can be under half the real one."]}, "run_times": {"this_property": ["Our DFT code, r²SCAN+rVV10 single point with density of states (18 atoms, 48 k-points, 320-point k-mesh for the density of states): 55 s on 16 vCPUs (Intel Xeon)."]}}